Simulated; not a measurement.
{"formula": "Rb4Ce3SbSe8", "space_group": "R-3m", "property": "Bader charges", "method": {"name": "r²SCAN+rVV10, with Bader's analysis of the density", "program": "our DFT code", "known_error": "In our tests on over 100 crystals, our DFT code's and VASP's mean charges of an element differed by 0.01 e in the median, and by about 0.3 e at most, in perchlorates, where our DFT code's match a calculation with all the electrons."}, "notes": ["Sites are numbered by element in the order of the structure's list, and are given only where an element's atoms differ by 0.05 e or more.", "A Bader charge is not an oxidation state: in a salt it's usually smaller, and in an alloy it also counts how the atoms share the space.", "Our own script averages the atoms' charges, and gives any maximum of the density on a bond between two like atoms of a non-metal or metalloid to those atoms.", "The values leave out spin–orbit coupling.", "The remaining notes are on the crystal's structure and ground state.", "r²SCAN leaves the 4f electron of trivalent Ce at the Fermi level, which can make an insulator a metal. A partly filled 4f shell has several states in r²SCAN, and a calculation can end in one that is up to 0.1 eV per atom above the lowest.", "r²SCAN+rVV10 can choose the wrong magnetic order, or give one to a crystal that really has none."], "caution": "The crystal's structure or ground state is in some doubt; see the notes after the results.", "structure": {"cell": {"a": 8.708, "c": 23.624}, "sites": [["Rb", "3a", 0, 0, 0], ["Rb", "9e", 0.5, 0, 0], ["Ce", "9d", 0.5, 0, 0.5], ["Sb", "3b", 0, 0, 0.5], ["Se", "6c", 0, 0, 0.2347], ["Se", "18h", 0.1632, 0.8368, 0.567]], "relaxed_in": "r²SCAN+rVV10", "starting_structure": "a calculated one from the Alexandria database"}, "values": {"mean_charges_e": {"Rb": 0.79, "Ce": 1.81, "Sb": 1.09, "Se": -1.21}, "charges_of_unlike_sites_e": {"Se1": -1.3, "Se2": -1.18}, "mean_basin_volumes_Å3": {"Rb": 28.9, "Ce": 21.6, "Sb": 23.2, "Se": 39.2}}, "ground_state": {"method": "r²SCAN+rVV10", "program": "our DFT code", "energy_above_hull_meV_per_atom": 14, "magnetic_order": "ferrimagnetic", "kind_of_order_is_decided_in_this_method": false}, "notes_on_the_results": {"notes": ["The remaining notes are on the crystal's structure and ground state.", "The magnetic order is undecided, since the lowest states are too close to rank with confidence.", "Beside the open 4f shell of trivalent Ce, the gap in r²SCAN+rVV10 usually opens at the 4f levels, and one of this size was typically a third of HSE06's in our tests."]}, "run_times": {"this_property": ["Our DFT code, r²SCAN+rVV10 single point with Bader charges (16 atoms, 108 k-points, spin-polarised): 3.5 min on 16 vCPUs (Intel Xeon)."]}}